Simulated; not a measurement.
{"formula": "SrPdAu", "space_group": "Imma", "property": "optical response and colour of a metal", "method": {"name": "r²SCAN", "program": "dft", "known_error": "In our tests on 21 metals, its reflectance near 633 nm missed the measured one by 4 percentage points in the median, but by 19 to 28 in copper, TiN and AuAl₂, and in an earlier test by 38 in VN."}, "notes": ["The spectrum is that of independent particles, without local fields or spin–orbit coupling. The free electrons' damping isn't calculated, but taken as 0.1 eV. The transitions between bands are smeared by 0.1 eV, and their lifetimes, which would smooth peaks and dips, are left out.", "A reflectance is a flat surface's at normal incidence, and the colour is that of its mirror reflection in daylight. They and ε are means over polarisations. The film is free-standing and has that mean ε, and the sunlight is AM1.5G. The sphere is far smaller than the wavelength, and a value for a range is a mean over photon energy.", "r²SCAN puts the filled d bands of Au too high, so any transitions from them begin too low, in a true metal by some tenths of an eV.", "The lowest plasmon is taken as the first energy at which ε₁ rises through zero with an ε₂ under 2, or under 5 if that zero is sharp. The strongest peak of energy loss can lie far higher. Over 8 eV ε₁ often grazes zero, so the plasmon can be many eV wide, and another zero could have counted. Its energy hasn't been tested against measurement."], "structure": {"cell": {"a": 5.639, "b": 5.708, "c": 7.968}, "sites": [["Sr", "4e", 0, 0.25, 0.6265], ["Pd", "4a", 0, 0, 0], ["Au", "4c", 0.25, 0.25, 0.25]], "relaxed_in": "r²SCAN", "starting_structure": "a calculated one from the Alexandria database"}, "values": {"unscreened_plasma_energy_of_free_electrons_eV": 3.78, "least_unscreened_plasma_energy_over_polarisations_eV": 3.46, "polarisation_of_plasmon_and_onset": "along a", "lowest_plasmon_eV": 21.61, "interband_onset_eV": null, "reflectance_percent": {"450 nm": 54, "550 nm": 60, "633 nm": 59, "650 nm": 59}, "permittivity_at_633_nm": {"ε1": -6.0, "ε2": 19}, "interband_ε2": {"0.5 eV": 30, "0.75 eV": 48, "1 eV": 46, "1.25 eV": 31, "1.5 eV": 24, "2 eV": 18, "3 eV": 7.8, "5 eV": 4.2}, "plasmonic_quality_−ε1/ε2_at_633_nm": 0.32, "colour_CIELAB": {"L*": 81, "a*": -1, "b*": 5, "C*": 5}, "sunlight_absorbed_by_an_opaque_piece_percent": 39, "daylight_through_a_10_nm_film_percent": 29, "width_of_hyperbolic_range_eV": 0.0, "absorption_of_a_small_sphere_in_water_um2_per_um3": {"400 to 700 nm": 23, "700 to 1350 nm": 5.1}, "mean_interband_ε2_from_800_to_2500_nm": 37}, "ground_state": {"method": "r²SCAN", "program": "dft", "energy_above_hull_meV_per_atom": 20, "magnetic_order": "none"}, "notes_on_the_results": {"notes": ["The free electrons' plasma energy is 3.78 eV (4.2 along a, 3.5 along b and 3.7 along c). The plasmon is given for light polarised along a, where the crystal conducts best. That polarisation's ε₁ first rises through zero at 0.53 eV, but with an ε₂ of 56 that is too damped to count as a plasmon. The lowest zero that is sharp, or has little loss, is the plasmon at 21.61 eV.", "Up to 8 eV, the mean ε₂ of the transitions between bands has a local peak of 54 at 0.9 eV. For light polarised along a, the ε₂ of the transitions between bands is already over 1 at 0.3 eV, the lowest energy that is looked at, so no onset is given. A clear window, in which it stays under 1 just above the plasmon, is looked for only where the plasmon lies under 5 eV.", "At 633 nm, depending on the polarisation, it reflects 55% along a, 61% along b and 62% along c, a contrast of 7 points.", "The absorption of a small sphere of it in water has no strong, clear peak between 0.5 and 5 eV, but rises to 83 μm² per μm³ by 5 eV. The sphere's plasmon needs ε₁ near −3.5 and a small ε₂.", "From 4.47 eV to 7.17 eV, ε₁ is negative for one polarisation and positive for another, and that is the widest of several such stretches. But to count as hyperbolic it has to be larger in size than ε₂ in both, and no such range is 0.05 eV wide. Within that stretch it comes nearest at 5.76 eV, where ε is −1.4 + 3.8i along a, 1.4 + 3.5i along b and −0.30 + 4.6i along c."]}, "run_times": {"this_property": ["r²SCAN single point with independent-particle optics (6 atoms, 8×8×8 k-mesh, 105 bands, k·p interpolation between the k-points): 87 s on 4 vCPUs (AMD EPYC)."]}}